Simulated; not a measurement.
{"series": "CHCHCO*, on the clean faces of conductors", "what_changes": "the face", "about": "These values are gathered from the members' own records, and the series may have further members that aren't given here. A pair of members is compared in the methods that have both. The methods disagree on it if two put it in opposite orders, each by more than any stated margin, and it's otherwise too close to tell if one is within that margin. Signs are counted likewise. A percentage is null where the mean size is within the margin. Agreement between methods doesn't show that they're right.", "quantities": [{"quantity": "the energy of 3 CH4(g) + H2O(g) → CHCHCO* + 6 H2(g), in eV", "methods_and_checks": ["Plane-wave PAW DFT. rev-vdW-DF2 made the structures and vibrations, from starts that learned potentials proposed, and r²SCAN+rVV10, optB88-vdW and RPBE are single points on those structures. optB88-vdW is close kin to rev-vdW-DF2, so their agreement shows little, and RPBE has no dispersion, so it binds large fragments too weakly. A star marks what is adsorbed. Each fragment is alone in its cell on a clean face, where a film that grows is crowded and rough. Energies are electronic, with no zero-point energy unless they say so. Against 9 binding energies of H, O and small molecules on Ru, Rh and Ir, derived from measurements, the mean absolute error was 0.33 eV (29% of the mean size) in rev-vdW-DF2, 0.49 (43%) in r²SCAN+rVV10, 0.33 (29%) in optB88-vdW and 0.29 (25%) in RPBE. In rev-vdW-DF2, all of them were too strong. RPBE's error is mostly that of NH₃ and two alkanes, which it binds too weakly or not at all. In rev-vdW-DF2, 7 differences between them of over 0.2 eV (0.61 on average) were 25% off, and 100% had the right sign. So rev-vdW-DF2 missed our pass mark (0.2 eV and 25%, with differences under 50% off and 85% right in sign). Trends between faces are barely tested. No measured case had a halogen, a precursor or a large ligand, or was on Mo or a compound."], "members": [{"member": "Co(0001)", "rev-vdW-DF2": 3.52, "r²SCAN+rVV10": 4.15, "optB88-vdW": 3.56, "RPBE": 5.06}, {"member": "Cu(111)", "rev-vdW-DF2": 5.22, "r²SCAN+rVV10": 5.53, "optB88-vdW": 5.15, "RPBE": 6.32}, {"member": "Ir(100)", "rev-vdW-DF2": 2.79, "r²SCAN+rVV10": 3.06, "optB88-vdW": 2.84, "RPBE": 4.05}, {"member": "Ni(111)", "rev-vdW-DF2": 3.63, "r²SCAN+rVV10": 3.98, "optB88-vdW": 3.64, "RPBE": 5.07}, {"member": "Rh(111)", "rev-vdW-DF2": 3.23, "r²SCAN+rVV10": 3.45, "optB88-vdW": 3.27, "RPBE": 4.66}, {"member": "Rh(211)", "rev-vdW-DF2": 2.95, "r²SCAN+rVV10": 3.19, "optB88-vdW": 2.94, "RPBE": 4.34}, {"member": "Ru(0001)", "rev-vdW-DF2": 2.67, "r²SCAN+rVV10": 2.94, "optB88-vdW": 2.76, "RPBE": 4.14}], "agreement": {"margin": 0.05, "all methods but RPBE": {"on_each_member's_sign": {"agree": 7, "disagree": 0}, "on_each_pair's_order": {"agree": 20, "disagree": 1}}, "all methods": {"on_each_member's_sign": {"agree": 7, "disagree": 0}, "on_each_pair's_order": {"agree": 19, "disagree": 2}}, "r²SCAN+rVV10 against rev-vdW-DF2": {"on_each_member's_sign": {"agree": 7, "disagree": 0}, "on_each_pair's_order": {"agree": 20, "disagree": 1}, "mean_difference": 0.327, "mean_absolute_difference_as_percent_of_the_mean_size": 9.5, "mean_absolute_difference_in_changes_between_members_as_percent_of_their_mean_size": 15.1}, "optB88-vdW against rev-vdW-DF2": {"on_each_member's_sign": {"agree": 7, "disagree": 0}, "on_each_pair's_order": {"agree": 21, "disagree": 0}, "mean_difference": 0.0214, "mean_absolute_difference_as_percent_of_the_mean_size": 1.3, "mean_absolute_difference_in_changes_between_members_as_percent_of_their_mean_size": 6.4}, "RPBE against rev-vdW-DF2": {"on_each_member's_sign": {"agree": 7, "disagree": 0}, "on_each_pair's_order": {"agree": 19, "disagree": 1, "too_close_to_tell": 1}, "mean_difference": 1.38, "mean_absolute_difference_as_percent_of_the_mean_size": 40.1, "mean_absolute_difference_in_changes_between_members_as_percent_of_their_mean_size": 18.1}}}]}